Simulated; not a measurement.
{"title": "the first reaction of Br₂ near the Si–Si chain bond of (*Si)(*SiH)SiBr₂, on Si(110), with one H on each top Si atom (after 1 HBr)", "sort": "an etchant's first reaction at a bond", "process": "chemical etching, by neutral molecules or atoms in a vacuum, with no ions, light or solvent", "equation": "the surface + Br₂(g) → Br (held as an anion, with a Bader charge of -0.6, near the surface but with no covalent bond to it) + Br (on the site's own Si49 and its neighbour Si56), with the surface's Si49–Si56 (the named bond) parted", "notation": "A star marks an atom that is bound to the rest of the solid, a dot a dangling bond, and (g) one molecule or atom in the gas.", "surface": "Si(110), with one H on each top Si atom. On the reacting Si atom, Br took the place of H. The surface had already been through (*Si)(*SiH)₂SiBr + HBr(g) → (*Si)(*SiH)SiBr₂ + *SiH₂. Each earlier step gave the lowest such product that a search found, whatever its barrier.", "molecules": ["Br₂, bromine"], "method": {"slab": "The slab was cut from the bulk crystal, with 5 atomic layers and an H-capped back. The lowest layer and its H are held. For this record DFT relaxed all but the 24 held atoms of the slab's 86 (Si₆₀H₂₄Br₂), in a periodic cell of 11.53 by 10.87 Å at 90° (1.25 nm²) that is 27.5 Å high. The cell's sides and the held atoms' places were set beforehand, with our DFT code, another plane-wave PAW code.", "dft": "Plane-wave PAW DFT in VASP 6.6.1, with a cutoff of 500 eV, a 2×2 mesh of k-points shifted from Γ by 0.5 and 0.5 of a step, Gaussian smearing of 0.01 eV and a dipole correction. Each gas is one molecule in a box, at the same cutoff. The PAW datasets are VASP's Br_GW, H_GW and Si, whose projectors are applied in real space on slabs. Structures were converged on r²SCAN+rVV10's own forces, to 0.03 eV/Å unless a doubt says otherwise, by our optimiser, in which a learned potential only chooses the next point. Each energy is then a single point from a fresh start, with its total moment held at a whole number. Where a closed shell on a slab had orbitals that polarise easily, or a narrow gap, a start with opposed moments was tried too, and a triplet if that won, if the gap was narrow or, in r²SCAN+rVV10, if one atom had filled and empty levels close together. A molecule with a small gap was tried at other total moments. Other methods began from r²SCAN+rVV10's moments, and on a slab kept an open shell's total. The lowest state is given, and that search can miss a lower one. The values in HSE06-D3(BJ), rev-vdW-DF2 and RPBE are such single points on r²SCAN+rVV10's structures, and not those methods' own minima or saddles. RPBE has no dispersion term, so can put a state that dispersion binds, as it does a large adsorbed molecule, far too high. Short launches in RPBE start each run, seed its spins, and print the charges of r²SCAN+rVV10's orbitals, which they then hold still. Their energies and forces, of which VASP can warn, aren't used. HSE06's exact exchange is on VASP's coarser grid (PRECFOCK = Fast), which by an estimate puts about 1% of such cases off by 0.02 to 0.05 eV, or over 10% of a small value.", "search": "Paths were searched with the potential PET-MAD (PET-MAD-S 1.6, learned from r²SCAN without spin), with D3(BJ) added. From 3 choices of reacting atoms it relaxed 112 poses with the bonds half made, tried to climb from 16 of them to saddles, and drove the bonds from 10 other starts, and found 13 paths, repeats included. The choices were of these sorts: end on; side on. 3 of the lowest paths were then tried in DFT. The record gives one that runs downhill from the gas if there is one, and otherwise the lowest, preferring those without side reactions. Each saddle has a negative curvature in DFT, and was followed down on both sides. A lower path, or another reaction altogether, may exist. Any barrier between the gas and the path's start wasn't searched for in DFT. Beside those counts, a second search from 40 new starts, with another learned potential, offered DFT no further path. Paths that begin after some other reaction were refused. That was so for 1 of the first search's tries, so another reaction may come first. DFT also relaxed an adsorbed form that an earlier search had met on this surface, for this step or another. That gave the adsorbed complex.", "zero_point_terms": "They are harmonic, from the vibrations of 11 atoms at and around the reacting bonds, with all the others held. DFT's are from central differences of 0.03 Å, which soften the turning of an X–H, so that a free H₂'s or HF's reads up to about 200i cm⁻¹. "}, "known_errors": ["Where 17 saddles from the same search were set against experiments, mostly for small molecules on silicon and metals, r²SCAN+rVV10's energy from the gas was off by 0.38 eV on average (70% of their mean size), and too low in 16. Against seven measured activation energies of eliminations from silanes, halodisilanes and germanes in the gas, r²SCAN+rVV10 with zero-point terms was off by 0.18 eV on average (8%), and missed our mark on the changes between like reactions (0.28 eV off, or about 100% of their mean size). On those molecules ωB97M-V (7%) and CCSD(T) (5%) met our marks. The highest step of one atom's removal didn't predict the measured activation energies of eight whole etches of Si and SiO₂, and missed our mark. Three of those, all by halogens or their atoms, had a stage for which no path to a stable product was found, and the other five were off by 0.8 eV on average (about 80%). These checks, and any counts of repeated searches, are from calculations in our DFT code, another code. The quickest 26 of 28 steps that were searched afresh in both codes had the same sort of outcome, though in one a search found only a part of the path. Their r²SCAN+rVV10 barriers and other energies differed by a mean 0.018 eV (under 2%), and by at most 0.05 eV but for two reaction energies (0.13 and 0.28 eV), whose searches probably found different products. The other 2 weren't compared.", "In a random 44 steps with a whole barrier, a harder search from another seed moved that by a mean 0.04 eV (3%), and lowered no highest saddle by over 0.05 eV, but in two it found only a barrier 0.3 or 0.5 eV (5 or 48%) higher. Of eight with a partial or stray path, it lowered one by 1.05 eV (75% of those barriers' mean). Of 11 with no barrier, it gave a saddle in one. ", "Energies are electronic ones, extrapolated to no smearing, with no zero-point, thermal or entropy terms and no spin–orbit coupling. They hold for this slab and coverage, and the slab's size wasn't varied for this case.", "A surface that earlier steps prepared may not be in its lowest form. ", "Only this bond was searched, so the etchant may react more easily at another. ", "An earlier step can leave the site far uphill, by up to 4 eV on diamond and SiC and about 1 eV on H-ended (110) faces of Si and Ge. The next step can relieve that strain, which may then be half or more of its reaction energy."], "reacting_bonds": {"mechanism_searched": "A search for the cleavage of just this bond found no path from the whole etchant and surface. So this one asked only for one Br–Br bond's parting beside it, and the equation tells what followed.", "how_the_search_began": "side on", "bonds_to_break": ["Br87–Br88"], "pairs_that_the_search_drew_together": ["Si49–Br87", "Si56–Br88"], "bonds_free_to_break_or_stay": ["Si49–Si56"]}, "outcome": "One saddle was found on the path.", "values": [{"quantity": "barrier", "definition": "The energy of the saddle less that of the adsorbed complex. The path itself starts 0.17 eV above the latter, and no barrier between those two was calculated.", "eV": {"r²SCAN+rVV10": 0.61, "HSE06-D3(BJ)": 0.67, "rev-vdW-DF2": 0.52, "RPBE": 0.73}, "agreement": "The slab's 3 methods with dispersion span 0.15 eV, or 25% of r²SCAN+rVV10's value.", "zero_point_term_to_add_eV": {"r²SCAN+rVV10": -0.01}}, {"quantity": "saddle's energy from the gas", "definition": "The energy of the saddle less that of the reactants apart. It's negative where the saddle lies below the gas's level.", "eV": {"r²SCAN+rVV10": 0.18, "HSE06-D3(BJ)": 0.22, "rev-vdW-DF2": 0.03, "RPBE": 0.78}, "agreement": "The slab's 3 methods with dispersion agree on the sign, and span 0.19 eV, or 106% of r²SCAN+rVV10's value. RPBE, without dispersion, has the same sign as r²SCAN+rVV10.", "zero_point_term_to_add_eV": {"r²SCAN+rVV10": 0.0}}, {"quantity": "reverse barrier", "definition": "The energy of the saddle less that of the path's end.", "eV": {"r²SCAN+rVV10": 0.35, "HSE06-D3(BJ)": 0.39, "rev-vdW-DF2": 0.22, "RPBE": -0.02}, "agreement": "The slab's 3 methods with dispersion span 0.17 eV, or 49% of r²SCAN+rVV10's value.", "zero_point_term_to_add_eV": {"r²SCAN+rVV10": -0.03}}, {"quantity": "largest rise", "definition": "Each method's own largest rise from one state to a later one, between the reactants and the products, among the states that it calculated. In r²SCAN+rVV10 it's from the adsorbed complex to the saddle.", "eV": {"r²SCAN+rVV10": 0.61, "HSE06-D3(BJ)": 0.67, "rev-vdW-DF2": 0.52, "RPBE": 0.8}, "agreement": "The slab's 3 methods with dispersion span 0.15 eV, or 25% of r²SCAN+rVV10's value.", "zero_point_term_to_add_eV": {"r²SCAN+rVV10": -0.01}}, {"quantity": "adsorption energy", "definition": "The energy of the adsorbed complex less that of the reactants apart. It's negative where the gas binds, before it reacts. Only places near the reacting sites were searched.", "eV": {"r²SCAN+rVV10": -0.44, "HSE06-D3(BJ)": -0.44, "rev-vdW-DF2": -0.49, "RPBE": 0.04}, "agreement": "The slab's 3 methods with dispersion agree on the sign, and span 0.05 eV, or 11% of r²SCAN+rVV10's value. RPBE, without dispersion, has the opposite sign to r²SCAN+rVV10.", "zero_point_term_to_add_eV": {"r²SCAN+rVV10": 0.01}}, {"quantity": "reaction energy", "definition": "The energy of the path's end less that of the reactants apart. It's negative where the step releases energy. The product is the minimum in which this path ends, and may not be the lowest.", "eV": {"r²SCAN+rVV10": -0.17, "HSE06-D3(BJ)": -0.17, "rev-vdW-DF2": -0.19, "RPBE": 0.8}, "agreement": "The slab's 3 methods with dispersion agree on the sign, and span 0.02 eV, or 12% of r²SCAN+rVV10's value. RPBE, without dispersion, has the opposite sign to r²SCAN+rVV10.", "zero_point_term_to_add_eV": {"r²SCAN+rVV10": 0.02}}], "rate_constants": {"about": "log₁₀ of rates in s⁻¹ over one saddle at one site, by harmonic transition-state theory. Each takes its method's energies, and r²SCAN+rVV10's quantum vibrations of the atoms that the zero-point terms cover, with those under 50 cm⁻¹ raised to that. The spread is that of the methods with dispersion. It isn't the whole error, since tunnelling, other paths, anharmonic motion and the other atoms' entropy are left out. None is given where a barrier is too low for the theory, or from a molecule that the method binds by under 3kT. They haven't been checked against measurements, and aren't rates of growth or etching.", "tables": [{"of": "From the gas over the saddle. It's for a free site and an ideal gas at 1 Torr, and holds while adsorbed molecules mostly desorb again. None is given where they would mostly fill the site.", "rates": [{"celsius": 25, "log10_per_second": {"r²SCAN+rVV10": -1.6, "HSE06-D3(BJ)": -2.4, "rev-vdW-DF2": 0.8, "RPBE": -11.8}, "spread_in_decades": 3.2}, {"celsius": 250, "log10_per_second": {"r²SCAN+rVV10": 0.0, "HSE06-D3(BJ)": -0.5, "rev-vdW-DF2": 1.4, "RPBE": -5.8}, "spread_in_decades": 1.9}, {"celsius": 600, "log10_per_second": {"r²SCAN+rVV10": 1.0, "HSE06-D3(BJ)": 0.7, "rev-vdW-DF2": 1.8, "RPBE": -2.5}, "spread_in_decades": 1.1}]}, {"of": "From the adsorbed complex over the saddle. The molecule can desorb instead, so this doesn't rank gases by how readily they react.", "rates": [{"celsius": 25, "log10_per_second": {"r²SCAN+rVV10": 2.1, "HSE06-D3(BJ)": 1.2, "rev-vdW-DF2": 3.6, "RPBE": null}, "spread_in_decades": 2.4}, {"celsius": 250, "log10_per_second": {"r²SCAN+rVV10": 6.5, "HSE06-D3(BJ)": 6.0, "rev-vdW-DF2": 7.4, "RPBE": null}, "spread_in_decades": 1.4}, {"celsius": 600, "log10_per_second": {"r²SCAN+rVV10": 8.9, "HSE06-D3(BJ)": 8.6, "rev-vdW-DF2": 9.4, "RPBE": null}, "spread_in_decades": 0.8}]}, {"of": "Backwards from the path's end over the saddle.", "rates": [{"celsius": 25, "log10_per_second": {"r²SCAN+rVV10": 6.8, "HSE06-D3(BJ)": 6.1, "rev-vdW-DF2": 9.0, "RPBE": null}, "spread_in_decades": 2.9}, {"celsius": 250, "log10_per_second": {"r²SCAN+rVV10": 9.2, "HSE06-D3(BJ)": 8.8, "rev-vdW-DF2": 10.5, "RPBE": null}, "spread_in_decades": 1.7}, {"celsius": 600, "log10_per_second": {"r²SCAN+rVV10": 10.5, "HSE06-D3(BJ)": 10.3, "rev-vdW-DF2": 11.3, "RPBE": null}, "spread_in_decades": 1.0}]}]}, "states": {"about": "All of these are r²SCAN+rVV10's, unless a key names another method. An atom's number is its place in the cell, and a bonded neighbour is any atom within about 1.3 times the sum of the covalent radii, which at a saddle can be a mere contact. Energies count from the surface before the step, with any arriving gas far away. An imaginary wavenumber is from DFT's curvature along a direction that the optimiser's model gave, so its size is roughly a lower limit. Stiff vibrations are the harmonic ones above 1300 cm⁻¹, of the atoms around the reacting bonds alone. A slab's gap and edges are those of the whole thin slab at its k-points, surface states and underside included, so they aren't the material's own. Those points omit Γ, so they can overstate even the slab's gap, and serve only to compare states. Where a molecule has no bound empty level, its LUMO is a state of its box. The dipole is the whole cell's, and is positive where its positive end is on top. Bader's charges are left out where their basins were doubtful, and on a slab with covalent bonds between like atoms, where their signs can mislead. Hirshfeld's are on another scale, and are usually several times smaller. ", "in_order": [{"state": "the surface before the step", "is": "a minimum", "lengths_Å": {"Si49–Si56": 2.36}, "stiff_vibrations_per_cm": [2163, 2208], "bonded_neighbours_Å": {"Si49": "Br85 2.28, Br84 2.30, Si56 2.36, Si46 2.48", "Si56": "H79 1.49, Si53 2.36, Si49 2.36, Si38 2.38"}, "hirshfeld_charges_e": {"Si49": 0.16, "Si56": 0.07}, "gap_eV": {"r²SCAN+rVV10": 1.99, "HSE06-D3(BJ)": 2.43}, "band_edges_from_the_vacuum_eV": {"r²SCAN+rVV10": {"highest_filled": -5.57, "lowest_empty": -3.58}, "HSE06-D3(BJ)": {"highest_filled": -5.82, "lowest_empty": -3.39}}, "dipole_e_Å": -0.2}, {"state": "the arriving gas", "is": "a molecule of Br₂", "lengths_Å": {"Br87–Br88": 2.29}, "bonded_neighbours_Å": {"Br87": "Br88 2.29", "Br88": "Br87 2.29"}, "hirshfeld_charges_e": {"Br87": 0.0, "Br88": 0.0}, "homo_lumo_gap_eV": {"r²SCAN+rVV10": 2.64, "HSE06-D3(BJ)": 3.7}}, {"state": "the adsorbed complex", "is": "a minimum off the path, the lowest that was found with the gas whole, which may lie at another site", "energy_eV": -0.44, "lengths_Å": {"Br87–Br88": 2.34, "Br88–Br84": 3.0, "Br88–H78": 2.88}, "stiff_vibrations_per_cm": [2165, 2203], "bonded_neighbours_Å": {"H78": "Si55 1.47", "Br84": "Si49 2.37", "Br87": "Br88 2.34", "Br88": "Br87 2.34"}, "hirshfeld_charges_e": {"H78": -0.09, "Br84": -0.02, "Br87": -0.05, "Br88": 0.01}, "gap_eV": {"r²SCAN+rVV10": 1.66, "HSE06-D3(BJ)": 2.27}, "dipole_e_Å": -0.43}, {"state": "the path's start", "is": "a minimum", "energy_eV": -0.26, "lengths_Å": {"Br87–Br88": 2.32, "Si49–Br87": 3.81, "Si56–Br88": 5.61, "Si49–Si56": 2.37}}, {"state": "the saddle", "is": "a saddle", "energy_eV": 0.18, "lengths_Å": {"Br87–Br88": 2.48, "Si49–Br87": 2.71, "Si56–Br88": 5.15, "Si49–Si56": 2.56}, "stiff_vibrations_per_cm": [2166, 2222], "bonded_neighbours_Å": {"Si49": "Br85 2.27, Br84 2.29, Br87 2.71, Si56 2.56, Si46 2.61", "Si56": "H79 1.49, Si53 2.35, Si38 2.37, Si49 2.56, Br87 2.74", "Br87": "Br88 2.48, Si49 2.71, Si56 2.74", "Br88": "Br87 2.48"}, "hirshfeld_charges_e": {"Si49": 0.18, "Si56": 0.07, "Br87": 0.08, "Br88": -0.14}, "gap_eV": {"r²SCAN+rVV10": 1.17, "HSE06-D3(BJ)": 1.59}, "dipole_e_Å": -0.58}, {"state": "the path's end", "is": "a minimum", "energy_eV": -0.17, "lengths_Å": {"Br87–Br88": 3.01, "Si49–Br87": 2.45, "Si56–Br88": 3.74, "Si49–Si56": 3.37}, "stiff_vibrations_per_cm": [2224, 2240], "bonded_neighbours_Å": {"Si49": "Br85 2.24, Br84 2.25, Br87 2.45, Si46 2.59", "Si56": "H79 1.48, Si53 2.32, Si38 2.34, Br87 2.32", "Br87": "Si56 2.32, Si49 2.45", "Br88": "none"}, "hirshfeld_charges_e": {"Si49": 0.21, "Si56": 0.12, "Br87": 0.15, "Br88": -0.35}, "gap_eV": {"r²SCAN+rVV10": 1.46, "HSE06-D3(BJ)": 1.97}, "dipole_e_Å": -0.79, "other_bonds_since_the_reactants": "Si56–Br87 formed"}]}, "structures": {"about": "Positions in Å of the reacting groups and the atoms that hold them, with the vacuum along +z. The minima and saddles are r²SCAN+rVV10's. The slab is periodic in its plane, so two bonded atoms may be printed a cell apart.", "the path's start": "Si38 3.88 6.76 12.99; Si46 5.69 2.66 13.21; Si49 5.32 3.73 15.41; Si53 1.77 4.14 14.81; Si56 3.74 5.42 14.95; H79 3.55 6.34 16.14; Br84 3.93 2.75 16.98; Br85 7.03 3.58 16.91; Br87 5.02 6.60 17.90; Br88 6.70 7.06 19.42", "the saddle": "Si38 3.88 6.76 12.96; Si46 5.65 2.72 13.25; Si49 5.32 3.78 15.62; Si53 1.79 4.03 14.77; Si56 3.58 5.55 14.98; H79 2.88 6.52 15.87; Br84 3.92 2.84 17.17; Br85 7.16 3.14 16.79; Br87 5.32 6.11 17.01; Br88 6.57 7.38 18.75", "the path's end": "Si38 3.83 6.84 12.91; Si46 5.68 2.65 13.26; Si49 5.57 3.54 15.69; Si53 1.82 4.05 14.82; Si56 3.25 5.87 14.96; H79 2.52 6.89 15.74; Br84 4.05 2.62 17.07; Br85 7.33 3.21 17.03; Br87 4.98 5.79 16.49; Br88 3.90 8.31 17.72"}, "run_times": ["search for the lowest product with the learned potential PET-MAD and D3(BJ), 2 runs (86 to 88 atoms): 214 to 404 s each on 16 vCPUs (AMD EPYC).", "relaxations with the learned potential PET-MAD and D3(BJ) (86 atoms): 161 s on 8 vCPUs (AMD EPYC).", "search for the step's paths with the learned potential PET-MAD and D3(BJ), 2 runs (88 atoms): 1,900 to 6,105 s each on 16 vCPUs (AMD EPYC, Intel Xeon).", "starts for a second search with the learned potential PET-MAD and D3(BJ), 2 runs (88 atoms): 241 to 316 s each on 8 vCPUs (AMD EPYC, Intel Xeon).", "searches for saddles and their ends with a learned potential, and not DFT, 2 runs (88 atoms): 100 to 165 s each on one shared H100.", "single points of a molecule or a capped cluster in HSE06-D3(BJ), ωB97M-V, r²SCAN+rVV10, in a triple-zeta basis, in PySCF, 2 runs (2 to 22 atoms): 13 to 233 s each on 8 vCPUs (AMD EPYC, Intel Xeon).", "search for open lines to the bond with the learned potential PET-MAD and D3(BJ) (88 atoms): 302 s on 16 vCPUs (Intel Xeon).", "search for an intact product with the learned potential PET-MAD and D3(BJ) (88 atoms): 565 s on 16 vCPUs (AMD EPYC)."]}